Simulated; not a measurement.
{"formula": "CaLaH5", "space_group": "I4_1md", "property": "electric field gradients and quadrupole couplings", "method": {"name": "r²SCAN", "program": "dft", "known_error": "In our tests on 74 crystals, 83 quadrupole couplings of various elements lay typically 10% from the measured ones, and within 25% four times in five, though small ones can be far off."}, "notes": ["The gradients are for atoms at rest. Vzz is the tensor's principal value of largest size. A coupling is the size of eQVzz/h, for the isotope's tabulated quadrupole moment Q (Stone, IAEA, INDC(NDS)-0833, 2021). A site's number counts its element's sites in the structure's order.", "Our tests had no ²H.", "The remaining notes are on the crystal's structure and ground state.", "The gap in r²SCAN is typically 20 to 30% too narrow, by our tests."], "caution": "Some of these results are doubtful; see the notes after them.", "values": {"sites": {"Ca": {"Vzz_1e21_V_per_m2": 0.31, "asymmetry": 0.69, "isotope": "43Ca", "quadrupole_coupling_size_MHz": 0.304, "highest_NQR_line_MHz": 0.062}, "La": {"Vzz_1e21_V_per_m2": -5.26, "asymmetry": 0.44, "Vzz_axis": "along c (towards a neighbouring H)", "isotope": "139La", "quadrupole_coupling_size_MHz": 26.2, "highest_NQR_line_MHz": 5.5}, "H1": {"Vzz_1e21_V_per_m2": 0.154, "asymmetry": 0.67, "isotope": "2H", "quadrupole_coupling_size_MHz": 0.011, "highest_NQR_line_MHz": 0.01}, "H2": {"Vzz_1e21_V_per_m2": -0.094, "asymmetry": 0.83, "isotope": "2H", "quadrupole_coupling_size_MHz": 0.0065, "highest_NQR_line_MHz": 0.0062}}}, "structure": {"cell": {"a": 5.532, "c": 10.886}, "sites": [["Ca", "4a", 0, 0, 0], ["La", "4a", 0, 0, 0.4722], ["H", "4a", 0, 0, 0.2475], ["H", "16c", 0.2201, 0.2465, 0.8618]], "relaxed_in": "r²SCAN", "starting_structure": "a calculated one, made by putting other elements into a structure from the Materials Project or the Crystallography Open Database and relaxing it with the learned potential PET-OMat"}, "ground_state": {"method": "r²SCAN", "program": "dft", "energy_above_hull_meV_per_atom": 24, "magnetic_order": "none"}, "notes_on_the_results": {"notes": ["Where the asymmetry is near 1, Vzz's sign and axis say little."]}, "run_times": {"this_property": ["r²SCAN single point with electric field gradients (14 atoms, 245 k-points): 8 s on 4 vCPUs (Intel Xeon)."]}}